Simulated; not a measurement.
{"formula": "ZnSiO3", "space_group": "Ibam", "property": "large polarons", "method": {"name": "r²SCAN, by Fröhlich's model and Feynman's solution of it, from the band masses, the Born charges and the vibrations at Γ", "program": "dft", "known_error": "In our tests on six simple semiconductors and halides, the electrons' coupling lay within 20% of the value that follows from measurements in five (listed by Devreese, arXiv:cond-mat/0004497) and was half of it in CuCl (whose measured phonon we took from memory), and holes, edges of d or f bands and compounds of Pb, Bi or Po weren't tested."}, "notes": ["Masses are in electron masses, at the polar phonons' energy from each band edge, and α is the Fröhlich coupling. The model leaves out short-range forces, which can trap a carrier whatever its α.", "Here k is in the reciprocal vectors of the cell that is given.", "The remaining notes are on the crystal's structure and ground state.", "The gap in r²SCAN is typically 20 to 30% too narrow, by our tests."], "values": {"electron_frohlich_coupling": 1.82, "electron_polaron_binding_meV": 138, "electron_polaron_mass_m_e": 0.63, "hole_frohlich_coupling": null, "hole_polaron_binding_meV": null, "hole_polaron_mass_m_e": null, "mean_longitudinal_polar_phonon_meV": 74}, "structure": {"cell": {"a": 9.385, "b": 9.628, "c": 5.469}, "sites": [["Zn", "8g", 0, 0.1887, 0.25], ["Si", "8j", 0.2085, 0.4179, 0], ["O", "8f", 0.3345, 0, 0.25], ["O", "8j", 0.1189, 0.2742, 0], ["O", "8j", 0.12, 0.8962, 0]], "relaxed_in": "r²SCAN", "starting_structure": "a calculated one from the Materials Project"}, "ground_state": {"method": "r²SCAN", "program": "dft", "energy_above_hull_meV_per_atom": 39, "magnetic_order": "none"}, "notes_on_the_results": {"notes": ["ε∞ is 2.80 and ε₀ is 6.04, and 1/ε∞ − 1/ε₀, as a mean over directions, is 0.191. The longitudinal polar modes that screen most lie between 32 and 141 meV. One mean stands for them only roughly.", "Electrons, at Γ: the conductivity mass is 0.45, and α uses ⟨√m⟩² = 0.45. Summed over the polar modes, α is 1.82, and with a mean phonon of 74 meV the length √(ħ/2mω) is 10.8 Å. The polaron is bound by 138 meV, and its mass is 0.63.", "Holes, at a point near k = (0.73, 0, 0): the conductivity mass is 7.9, and α uses ⟨√m⟩² = 9.1. Summed over the polar modes, α is 8.30, and with a mean phonon of 73 meV the length √(ħ/2mω) is 2.4 Å. The polaron is bound by 747 meV, and its mass is 250. The polaron's binding and mass are unsure, since so strongly coupled a carrier may well trap itself and hop, which a large polaron's model doesn't describe. None of these numbers for the holes counts as a value, since in r²SCAN another valley at a point near k = (0, 0.54, 0.46), or a flat stretch of the band, lies within 0.05 eV of their edge, and the model leaves that out.", "The remaining notes are on the crystal's structure and ground state.", "Another structure of this formula, a measured one (COD 2106565) in space group C2/c, lies 11 meV per atom below the crystal."]}, "run_times": {"this_property": ["r²SCAN DFPT Γ-point phonons, permittivity and Born charges with their ground state (20 atoms, 45 k-points, further k-points of its own for the field's response): 27 s on 16 vCPUs (AMD EPYC).", "r²SCAN single point with band energies, 2 runs (20 atoms, 45 k-points): 7 s (bands at 56 k-points) and 11 s (bands at 98 k-points) on 16 vCPUs (AMD EPYC).", "r²SCAN single point with band energies, 3 runs (20 atoms, 45 k-points): from 9 s (bands at 11 k-points) to 15 s (bands at 34 k-points) on 4 vCPUs (AMD EPYC), summing to 38 s.", "Together these used 15 vCPU-minutes."]}}